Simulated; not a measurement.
{"material": "amorphous SiO₂/largely crystalline HfO₂ with an oxide layer of 50% Be and 50% Ge", "family": "dipole layers between amorphous silica and largely crystalline hafnia", "design": {"dopant": "Be", "codopant": "Ge", "share": 50}, "added_cations_1e14_per_cm2": {"Be": 3.63, "Ge": 3.63}, "method": "Learned potentials made this structure. NEP89 quenched the two films, and PET-MAD relaxed them, and then, with every mass set to 25 u, melted the middle of the stack at 5000 K, held it at 3200 K for 4.5 ps, cooled it to 1400 K in 9 ps and then to 100 K, and relaxed it. r²SCAN at 500 eV (PAW, Γ point, dipole correction) then relaxed it for up to 12 steps, towards 0.12 eV/Å. Atoms tagged 0 stayed where the potentials put them, and those tagged 2 moved as one body. The undoped stacks' and crystalline oxides' values were calculated beforehand in the DFT code, with the same PAW files. A threshold shift is the vacuum step of a blank, which is the same stack with a layer of HfO₂, less this stack's.", "check_against_measurements": "This method missed its check: for six elements, differences between mean shifts were 0.32 V off, where 0.25 was allowed and predicting no change gives 0.44. That supports a large change's direction, and not its size. The other quantities are unchecked. No measured shift was compared for Be. No measured shift was compared for Ge.", "limits": "There is no silicon channel, gate metal or fixed charge, and the layer was put at the interface by hand. The potentials have no explicit long-range electrostatics. PET-MAD's energies favour large dipoles more than r²SCAN's do, so it probably exaggerates differences between layers. The slab's free faces can set its gap. The melt's height is fixed by an assumed volume for each oxide, which the added thickness mostly repeats.", "note": "This is one small glass. Its step scatters from glass to glass by 0.6 to 1.2 V, depending on the layer, so only the mean of many is a prediction. A state's shares are as the DFT code divides it among the atoms, and another division would give other shares.", "zero_of_the_shifts": "The blank only adds HfO₂ to HfO₂, which should shift nothing, yet its vacuum step lies 0.26 ± 0.05 V from that of the stack with no layer, for an unknown cause. So the zero of these shifts is unsure by about that much, and those from the blank were mostly more negative than the measured ones.", "threshold_shift_of_all_cells_V": {"mean": 0.158, "standard_error": 0.072, "cells": 126, "mean_from_the_stack_with_no_layer": 0.423}, "r2SCAN": {"vacuum_step_hafnia_less_silica_eV": -1.343, "slab_gap_eV": 3.373, "highest_filled_state_shares": {"Si": 0.07, "O": 0.93, "Hf": 0.0, "Ge": 0.0, "Be": 0.0}, "lowest_empty_state_shares": {"Si": 0.01, "O": 0.43, "Hf": 0.53, "Ge": 0.02, "Be": 0.02}, "threshold_shift_V": 0.095, "largest_force_left_eV_per_angstrom": 0.117, "dopants": {"Be": {"effective_coordination_number": 3.38, "oxygen_bond_angstrom": 1.592, "share_of_its_oxygens_on_Si": 0.25, "share_of_its_oxygens_on_Hf": 0.67}, "Ge": {"effective_coordination_number": 4.19, "oxygen_bond_angstrom": 1.763, "share_of_its_oxygens_on_Si": 0.6, "share_of_its_oxygens_on_Hf": 0.2}}, "Si_O_Si_bridges": 39, "oxygens_on_one_Si": 17, "O_O_bonds": 0}, "structure_from_the_learned_potentials": {"cell_angstrom": [10.5, 10.5, 28.0], "elements": "Si O O O O O O Si O Si O O Si O Si Si O O O O O O O Si O Si Si Si O Si O O Si O Si O O O Si Si O O O O O O Si Si O O O O O O Si Si O O O O O Si Si O O O O Si O Si O Si Hf O O Hf O O Hf Hf Hf O O Hf O O Hf O O O O O O Hf Hf O O Hf O O O O O O O O Hf O O Hf O O Hf Hf O O Hf O O O O O O Hf O Hf O O O Hf O O O Hf Hf Hf Hf O O O O O Hf Hf Ge O O Be O O O Be O O Be O Ge Be O Ge O O O Ge", "tags": "11101010101011101001100101010110001111101001011000011100110100110100000121111222111222112121221211121112111222122122121122212111121221212121222211111111111111111111", "positions_angstrom": [[1.749, 1.377, 15.122], [2.569, 10.411, 11.071], [2.696, 5.29, 14.857], [4.388, 4.452, 5.92], [4.095, 5.832, 12.627], [7.135, 4.186, 5.853], [1.718, 2.35, 11.56], [8.097, 5.47, 6.229], [0.411, 2.207, 14.668], [2.338, 1.19, 5.665], [6.241, 1.468, 9.633], [5.652, 2.505, 7.298], [4.482, 6.497, 8.638], [7.359, 6.862, 9.542], [1.733, 6.112, 15.889], [0.326, 8.301, 8.29], [7.91, 8.936, 11.214], [5.387, 7.601, 7.898], [7.51, 8.94, 6.831], [5.791, 10.375, 11.59], [5.296, 4.75, 14.746], [2.685, 3.723, 7.632], [7.8, 0.941, 7.422], [0.47, 2.85, 10.647], [9.202, 10.196, 5.276], [5.784, 1.428, 11.179], [0.176, 9.542, 5.607], [4.128, 5.77, 14.255], [9.549, 5.746, 5.528], [2.949, 1.459, 11.003], [9.312, 6.784, 11.299], [5.148, 8.707, 5.636], [6.307, 1.23, 8.069], [0.181, 9.492, 7.221], [2.049, 8.875, 11.012], [4.329, 1.887, 11.703], [9.414, 8.327, 9.101], [4.947, 6.221, 10.17], [7.385, 5.35, 8.962], [5.132, 10.328, 5.892], [8.229, 3.479, 15.595], [1.743, 5.409, 5.692], [5.978, 4.854, 8.134], [0.275, 4.456, 10.795], [0.517, 6.892, 7.499], [3.324, 1.844, 9.462], [4.531, 6.953, 11.561], [0.481, 6.482, 5.925], [0.49, 7.967, 5.14], [2.345, 2.781, 5.207], [3.814, 0.568, 5.347], [3.093, 6.221, 8.113], [1.374, 8.595, 9.541], [9.588, 2.088, 11.072], [2.765, 4.144, 6.062], [6.256, 7.944, 6.567], [7.92, 4.444, 10.186], [5.78, 7.802, 12.196], [8.501, 5.274, 7.804], [3.366, 7.955, 11.121], [6.557, 0.323, 5.23], [7.849, 10.387, 6.16], [6.639, 9.168, 12.189], [1.186, 8.605, 12.356], [1.267, 0.123, 5.035], [0.831, 2.514, 9.123], [5.297, 0.058, 7.518], [2.272, 2.344, 8.378], [1.971, 1.234, 7.248], [5.749, 4.013, 6.744], [7.004, 6.656, 5.949], [8.503, 7.768, 10.271], [10.048, 2.15, 22.53], [4.719, 0.416, 18.654], [7.162, 3.859, 19.351], [0.977, 5.57, 18.644], [7.51, 7.906, 15.451], [3.65, 3.899, 22.956], [2.208, 7.398, 21.435], [4.798, 5.647, 22.523], [6.171, 3.378, 15.783], [7.175, 7.414, 19.295], [4.01, 8.622, 17.578], [10.046, 5.649, 22.538], [6.048, 5.648, 20.938], [6.09, 0.397, 22.904], [0.84, 2.097, 18.743], [2.048, 3.805, 19.229], [8.898, 7.4, 22.965], [4.523, 7.003, 19.277], [8.902, 0.406, 22.964], [2.16, 0.602, 19.27], [8.899, 3.898, 22.96], [4.797, 9.145, 22.528], [0.33, 8.877, 18.834], [0.798, 9.143, 20.953], [2.587, 6.304, 17.299], [8.544, 3.724, 17.8], [8.488, 1.584, 13.658], [0.841, 3.901, 22.903], [7.721, 5.447, 17.39], [6.764, 2.439, 11.925], [10.1, 3.921, 18.921], [3.326, 9.146, 21.141], [0.518, 5.277, 16.602], [4.432, 7.292, 14.739], [5.478, 8.477, 15.853], [8.577, 2.151, 21.141], [0.842, 0.399, 22.903], [7.463, 7.4, 21.431], [7.115, 2.12, 17.415], [3.65, 7.397, 22.955], [10.049, 9.149, 22.54], [5.917, 5.63, 18.697], [8.576, 9.152, 21.154], [3.322, 5.648, 21.139], [8.425, 0.341, 17.759], [0.804, 2.148, 20.947], [9.73, 2.052, 17.147], [7.215, 0.558, 19.383], [0.796, 5.652, 20.951], [3.329, 2.146, 21.146], [6.091, 3.904, 22.903], [5.804, 2.071, 18.918], [3.65, 0.396, 22.959], [5.546, 8.815, 18.95], [10.041, 0.406, 19.028], [5.238, 3.81, 17.662], [5.894, 7.007, 17.192], [7.464, 0.401, 21.436], [1.925, 7.425, 19.339], [8.575, 5.651, 21.15], [6.09, 7.394, 22.899], [8.094, 7.483, 17.381], [7.461, 3.901, 21.431], [3.046, 10.437, 17.469], [4.797, 2.148, 22.535], [1.524, 9.237, 17.397], [6.051, 2.154, 20.953], [9.932, 6.998, 18.546], [0.84, 7.4, 22.913], [6.051, 9.144, 20.946], [2.212, 3.897, 21.43], [2.213, 0.397, 21.432], [0.804, 8.828, 14.081], [6.788, 9.357, 17.451], [8.283, 0.533, 15.673], [8.238, 8.86, 14.512], [8.782, 4.26, 12.732], [1.292, 7.461, 15.08], [4.415, 10.283, 15.739], [7.261, 0.724, 14.403], [9.317, 9.09, 17.412], [9.622, 8.998, 14.071], [4.46, 1.064, 14.87], [7.022, 9.68, 13.722], [9.285, 2.011, 15.296], [3.234, 7.34, 18.306], [1.862, 1.524, 16.799], [8.433, 2.605, 12.268], [1.57, 10.296, 14.71], [5.934, 1.677, 14.764], [3.187, 1.852, 14.591], [9.223, 5.077, 11.25]]}, "structure_after_r2SCAN": {"cell_angstrom": [10.5, 10.5, 28.0], "elements": "Si O O O O O O Si O Si O O Si O Si Si O O O O O O O Si O Si Si Si O Si O O Si O Si O O O Si Si O O O O O O Si Si O O O O O O Si Si O O O O O Si Si O O O O Si O Si O Si Hf O O Hf O O Hf Hf Hf O O Hf O O Hf O O O O O O Hf Hf O O Hf O O O O O O O O Hf O O Hf O O Hf Hf O O Hf O O O O O O Hf O Hf O O O Hf O O O Hf Hf Hf Hf O O O O O Hf Hf Ge O O Be O O O Be O O Be O Ge Be O Ge O O O Ge", "tags": "11101010101011101001100101010110001111101001011000011100110100110100000121111222111222112121221211121112111222122122121122212111121221212121222211111111111111111111", "positions_angstrom": [[1.859, 0.891, 15.031], [2.559, 10.307, 11.106], [2.776, 4.845, 14.691], [4.388, 4.452, 5.92], [4.154, 5.596, 12.511], [7.135, 4.186, 5.853], [1.69, 2.254, 11.543], [8.097, 5.47, 6.229], [0.528, 1.714, 14.558], [2.338, 1.19, 5.665], [6.238, 1.369, 9.649], [5.652, 2.505, 7.298], [4.505, 6.444, 8.582], [7.36, 6.839, 9.521], [1.8, 5.628, 15.744], [0.326, 8.301, 8.29], [7.895, 8.889, 11.169], [5.387, 7.601, 7.898], [7.51, 8.94, 6.831], [5.788, 10.281, 11.674], [5.374, 4.314, 14.582], [2.685, 3.723, 7.632], [7.8, 0.941, 7.422], [0.454, 2.795, 10.641], [9.202, 10.196, 5.276], [5.766, 1.322, 11.196], [0.176, 9.542, 5.607], [4.208, 5.362, 14.127], [9.549, 5.746, 5.528], [2.926, 1.363, 11.0], [9.23, 6.683, 11.344], [5.148, 8.707, 5.636], [6.307, 1.23, 8.069], [0.181, 9.492, 7.221], [2.098, 8.754, 10.973], [4.311, 1.79, 11.69], [9.449, 8.288, 9.145], [4.959, 6.088, 10.099], [7.387, 5.326, 8.964], [5.132, 10.328, 5.892], [8.365, 3.019, 15.494], [1.743, 5.409, 5.692], [5.978, 4.854, 8.134], [0.228, 4.388, 10.861], [0.517, 6.892, 7.499], [3.287, 1.776, 9.461], [4.548, 6.788, 11.5], [0.481, 6.482, 5.925], [0.49, 7.967, 5.14], [2.345, 2.781, 5.207], [3.814, 0.568, 5.347], [3.124, 6.188, 8.029], [1.424, 8.555, 9.496], [9.571, 2.008, 11.018], [2.765, 4.144, 6.062], [6.256, 7.944, 6.567], [7.879, 4.394, 10.182], [5.796, 7.634, 12.135], [8.501, 5.274, 7.804], [3.431, 7.849, 11.07], [6.557, 0.323, 5.23], [7.849, 10.387, 6.16], [6.627, 9.012, 12.156], [1.236, 8.334, 12.274], [1.267, 0.123, 5.035], [0.827, 2.54, 9.105], [5.297, 0.058, 7.518], [2.272, 2.344, 8.378], [1.971, 1.234, 7.248], [5.749, 4.013, 6.744], [7.004, 6.656, 5.949], [8.512, 7.698, 10.279], [10.192, 1.621, 22.416], [4.849, -0.097, 18.562], [7.303, 3.35, 19.237], [1.11, 5.056, 18.517], [7.609, 7.478, 15.337], [3.794, 3.37, 22.842], [2.351, 6.868, 21.32], [4.942, 5.118, 22.408], [6.292, 3.009, 15.691], [7.311, 6.891, 19.181], [4.126, 8.126, 17.478], [10.19, 5.12, 22.424], [6.192, 5.119, 20.824], [6.234, -0.132, 22.79], [0.968, 1.587, 18.629], [2.179, 3.29, 19.112], [9.042, 6.871, 22.851], [4.635, 6.475, 19.156], [9.045, -0.123, 22.85], [2.279, 0.079, 19.163], [9.043, 3.369, 22.846], [4.941, 8.616, 22.414], [0.446, 8.364, 18.724], [0.941, 8.613, 20.839], [2.673, 5.835, 17.141], [8.68, 3.233, 17.688], [8.546, 1.242, 13.543], [0.985, 3.372, 22.789], [7.798, 4.922, 17.222], [6.757, 2.321, 11.952], [10.231, 3.407, 18.818], [3.469, 8.617, 21.026], [0.624, 4.75, 16.474], [4.518, 6.846, 14.701], [5.598, 8.041, 15.758], [8.721, 1.621, 21.027], [0.985, -0.13, 22.789], [7.607, 6.87, 21.317], [7.249, 1.639, 17.297], [3.794, 6.868, 22.841], [10.192, 8.62, 22.426], [6.039, 5.127, 18.597], [8.72, 8.622, 21.04], [3.466, 5.119, 21.025], [8.552, -0.158, 17.635], [0.948, 1.619, 20.833], [9.858, 1.556, 17.033], [7.362, 0.069, 19.267], [0.94, 5.123, 20.837], [3.472, 1.617, 21.032], [6.235, 3.375, 22.789], [5.949, 1.552, 18.805], [3.794, -0.134, 22.845], [5.669, 8.297, 18.846], [10.162, -0.099, 18.908], [5.352, 3.334, 17.555], [6.029, 6.546, 17.103], [7.608, -0.129, 21.322], [2.058, 6.896, 19.222], [8.719, 5.121, 21.036], [6.234, 6.865, 22.785], [8.202, 6.969, 17.25], [7.605, 3.372, 21.317], [3.165, 9.934, 17.375], [4.94, 1.618, 22.421], [1.643, 8.724, 17.304], [6.194, 1.625, 20.838], [10.056, 6.467, 18.419], [0.984, 6.871, 22.798], [6.195, 8.614, 20.832], [2.356, 3.368, 21.316], [2.357, -0.133, 21.318], [0.848, 8.393, 14.0], [6.908, 8.874, 17.366], [8.405, 0.066, 15.54], [8.302, 8.507, 14.446], [8.736, 4.089, 12.761], [1.297, 6.965, 14.938], [4.539, 9.847, 15.664], [7.329, 0.358, 14.342], [9.427, 8.576, 17.315], [9.674, 8.59, 13.954], [4.569, 0.63, 14.798], [7.051, 9.357, 13.715], [9.404, 1.549, 15.185], [3.352, 6.833, 18.174], [1.999, 1.045, 16.706], [8.437, 2.423, 12.274], [1.655, 9.797, 14.709], [6.021, 1.293, 14.723], [3.277, 1.354, 14.459], [9.156, 4.97, 11.304]]}, "run_times": ["melt and quench of 2 cells with the learned potential PET-MAD, 64 runs (164 atoms): 3,076 to 6,267 s each on 4 vCPUs (AMD EPYC).", "r²SCAN relaxation, 128 runs (164 atoms): 103 to 547 s each on 16 vCPUs (AMD EPYC, Intel Xeon).", "HSE06 single point, 4 runs (164 atoms): 415 to 1,285 s each on 16 vCPUs (AMD EPYC, Intel Xeon)."]}